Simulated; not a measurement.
{"formula": "GeO2", "space_group": "P4_2/mnm", "property": "a dopant's or impurity's charge states, levels and formation energy", "of": {"defect": "Zr on Ge's site"}, "series": ["Guests on Ge's site in GeO2 (P4_2/mnm)", "Zr on Ge's site in different crystals"], "results": {"r²SCAN": {"method": {"name": "r²SCAN supercell at one k-point, searched from several starting structures in PBEsol, corrected for its size, and set against HSE06's band edges, with the energies of the states that are stable or nearly so from a larger supercell of 234 atoms", "program": "VASP 6.6.1 for the supercells and the alignment of the band edges, and our DFT code for the host's permittivities, gap in HSE06 and competing phases, with our own scripts for the search, the relaxations and the size correction", "known_error": "As it's run here, against 33 measured levels of 4d and 5d metals on a site (21 in Si or Ge), this method was 0.18 eV off on average, or 14% of the gap (35% at worst), and mostly too high, where guessing mid-gap is 26% off. Any that it didn't find in the gap (5) count as at its edge. That passed our mark. The tests of the method as it's run here weren't blind: the calculation, and our rules for which values count, were refined after results on those cases had been seen, though nothing was fitted to them. Localised holes have come out as much as 0.8 eV too deep, which for Zn in Ga₂O₃ was 108% of the measured depth. Formation energies were checked only for 8 interstitial 3d metals in Si, and were 0.43 eV (16%) from measured ones on average, and mostly too low.", "formation_energies": "They are VASP's, all lowered by 0.15 eV, which is our DFT code's difference from it on single points at a charge of 0, each with its own elements. That is because VASP's PAW files here are lighter."}, "values": {"host_band_gap_in_HSE06_eV": 3.76, "stable_charges": [1, 0], "transition_levels": [{"charges": "+1/0", "rests_on": "the carrier's orbital in the distorted cell without it, which avoids self-interaction", "above_valence_band_eV": 0.13, "below_conduction_band_eV": 3.63, "kind": "hole localised at the defect"}], "formation_energy_with_fermi_level_at_valence_band_top_eV": {"+1": 1.51, "0": 1.64}, "formation_energy_with_fermi_level_in_mid_gap_eV": 1.64, "growth_for_these_energies": {"favours_the_defect": "most", "chemical_potentials_from_elements_at_0_K_eV": {"Zr": -5.92, "Ge": 0.0}, "in_equilibrium_with": ["solid ZrGeO₄ from the Materials Project"]}, "unpaired_electrons": {"+1": 1, "0": 0}}, "bader_charges": {"method": "Bader's partition of r²SCAN's density in our DFT code, on VASP's structures and spins, in units of e. They are usually much smaller than formal charges.", "by_the_cell's_charge": {"0": {"guest": 2.73, "atom_that_it_replaces": 2.61, "nearest_neighbours": [{"element": "O", "count": 6, "mean_charge": -1.33, "in_the_perfect_crystal": -1.3}]}}}, "second_code": {"method": "Our DFT code repeated the stable states in r²SCAN as single points on VASP's structures and spins, with its own PAW files and its own energies of the elements. It then searched each for a lower electronic state, with the spin free and the atoms held. The structures, the band edges, any change in a larger supercell and any hydrogen-like estimate are taken from the first calculation, so those aren't checked. For a localised carrier only the closed shell at its structure was repeated, since its energy is taken from that.", "levels_above_valence_band": {"(+1/0)": {"VASP_eV": 0.13, "dft_eV": 0.12, "difference_as_percent_of_the_gap": -0.3}}, "formation_energy_from_the_elements_in_mid_gap": {"VASP_eV": -4.12, "dft_eV": -4.28, "difference_as_percent": -3.6}, "search_by_charge": {"0": "It found no state more than 0.05 eV lower."}}}, "HSE06": {"method": {"name": "HSE06 supercell at one k-point, with the atoms relaxed from where r²SCAN left them after a search in PBEsol, and corrected for its size, with r²SCAN's changes of energy in a larger supercell of 234 atoms", "program": "Our DFT code, after the semilocal runs in VASP 6.6.1, with our own scripts for the search, the relaxations and the size correction", "known_error": "As it's run here, against 33 measured levels of 4d and 5d metals on a site (21 in Si or Ge), this method was 0.12 eV off on average, or 10% of the gap (32% at worst), and mostly too high, where guessing mid-gap is 26% off. Any that it didn't find in the gap (6) count as at its edge. That passed our mark. The tests of the method as it's run here weren't blind: the calculation, and our rules for which values count, were refined after results on those cases had been seen, though nothing was fitted to them. It usually binds a localised hole less deeply than the study in r²SCAN does."}, "values": {"host_band_gap_eV": 3.78, "stable_charges": [0], "transition_levels": []}, "second_code": {"method": "For a random sample, VASP repeated this study in HSE06 with its own PAW files, from the same structures of r²SCAN's, which it relaxed. It shares the host's gap, the step from the supercell's k-point to the valence-band top, the permittivity and r²SCAN's changes in a larger supercell. It tried only the spins that r²SCAN had, and made no search for a lower state.", "formation_energy_from_the_elements_in_mid_gap": {"dft_eV": -4.33, "VASP_eV": -4.31, "difference_as_percent": 0.5}, "result": "Neither code has a settled deep level."}}, "DD-RSH-CAM": {"method": {"name": "DD-RSH-CAM supercell at one k-point, with the atoms relaxed from where r²SCAN left them after a search in PBEsol, and corrected for its size, with r²SCAN's changes of energy in a larger supercell of 234 atoms", "program": "Our DFT code, after the semilocal runs in VASP 6.6.1, with our own scripts for the search, the relaxations and the size correction", "known_error": "As it's run here, against 31 measured levels of 4d and 5d metals on a site (21 in Si or Ge), this method was 0.17 eV off on average, or 13% of the gap (32% at worst), and mostly too high, where guessing mid-gap is 25% off. Any that it didn't find in the gap (6) count as at its edge. That passed our mark. It gave no value for 2 more. The tests of the method as it's run here weren't blind: the calculation, and our rules for which values count, were refined after results on those cases had been seen, though nothing was fitted to them. Localised holes have come out over 1 eV too deep, which for Li in MgO is over 150% of the measured depth."}, "values": {"host_band_gap_eV": 5.19, "stable_charges": [1, 0], "transition_levels": [{"charges": "+1/0", "above_valence_band_eV": 0.9, "below_conduction_band_eV": 4.3}], "capture_of_a_carrier": {"charge_before": 1, "captures": "electron", "zero_phonon_line_eV": 4.3, "relaxation_energy_eV": 1.53, "mean_phonon_energy_meV": 59, "huang_rhys_factor": 25.8, "classical_barrier_to_nonradiative_capture_eV": 1.25, "emission_peak_if_radiative_eV": 2.77, "emission_width_at_300_K_eV": 0.79}}, "second_code": {"method": "For a random sample, VASP repeated this study in DD-RSH-CAM with its own PAW files, from the same structures of r²SCAN's, which it relaxed. It shares the host's gap, the step from the supercell's k-point to the valence-band top, the permittivity and r²SCAN's changes in a larger supercell. It tried only the spins that r²SCAN had, and made no search for a lower state.", "levels_above_valence_band": {"(+1/0)": {"dft_eV": 0.9, "VASP_eV": 0.91, "difference_as_percent_of_the_gap": 0.2}}}}}, "agreement": "The functionals r²SCAN, HSE06 and DD-RSH-CAM disagree on whether this defect can turn positive (a donor level): in r²SCAN and DD-RSH-CAM it is stable at a charge of +1 and 0; in HSE06 at 0. A level counts here however deep it is, and needn't dope the crystal. The one level that can be compared is (+1/0): r²SCAN and DD-RSH-CAM put it 3% and 17% of the way up their gaps, and differ by 14% of the gap. These results aren't independent: the hybrids start from r²SCAN's structures and spins, or from each other's, and try no other charge, and r²SCAN takes HSE06's band edges.", "formation_energy_from_the_elements_in_mid_gap": {"about": "The guest comes from its element at 0 K, and any atom that it replaces returns to its own, so no compound limits their chemical potentials. The Fermi level is in the middle of HSE06's gap, and each method has its own lowest charge there. The elements have r²SCAN's structures and magnetic orders in each method, but for weak moments and moves worth under 0.05 eV, and any change that r²SCAN found in a larger supercell is added in each. Unless it's noted otherwise, the r²SCAN and rev-vdW-DF2 values are VASP's, shifted by our DFT code's difference from it on single points in r²SCAN. The HSE06 value comes from the same code and supercells as its levels, with no dispersion forces. The rev-vdW-DF2 value comes from single points in VASP on r²SCAN's structures and spins, at each charge within 0.5 eV of the lowest in r²SCAN. HSE06's and rev-vdW-DF2's formation energies haven't been checked against measurements. HSE06's value rests on elemental Zr, and a hybrid is poorly suited to a metal with partly filled d bands.", "r²SCAN": {"program": "VASP, shifted towards our DFT code", "charge": 0, "energy_eV": -4.28}, "HSE06": {"program": "our DFT code", "charge": 0, "energy_eV": -4.33, "by_charge_with_fermi_level_at_valence_band_top_eV": {"0": -4.33}}, "rev-vdW-DF2": {"program": "VASP, shifted towards our DFT code", "charge": 0, "energy_eV": -3.8}, "agreement": {"on_the_sign": "they agree", "spread_eV": 0.53, "spread_as_percent_of_the_mean_size": 13}}, "explaining_quantities": {"about": "These are for the first supercell, and the charges that came out stable, except those whose energy is only an estimate. Each functional relaxes from the last one's structure, and stops once it's predicted to gain under 8 meV more (16 in r²SCAN, after its first step), so distances may be a few hundredths of an Å off its own minimum, or still the last one's. One k-point can split bonds that should be equal, by as much as 6% for a soft centre in a narrow gap, and so a splitting of that size doesn't show a real distortion. A guest's move off its site may be false too. Orbitals are Kohn–Sham ones at the supercell's one k-point, which misses the band edges, and count from that functional's own valence-band top with no correction for the cell's charge, so they aren't transition levels. The nearest atoms needn't all be bonded.", "host_band_edges_on_r²SCAN's_structure_with_the_mean_potentials_aligned": {"r²SCAN": {"valence_band_top_eV": 0.0, "conduction_band_bottom_eV": 2.48}, "HSE06": {"valence_band_top_eV": -0.94, "conduction_band_bottom_eV": 2.82}}, "host_static_permittivity_in_r²SCAN_principal_values": [10.5, 14.3, 14.3], "r²SCAN": {"moments_and_shares": "within VASP's atomic spheres", "nearest_atoms_of_the_replaced_atom_Å": {"O": [1.88, 1.88, 1.88, 1.88, 1.9, 1.9]}, "by_charge": {"+1": {"nearest_atoms_Å": {"O": [1.94, 1.98, 2.02, 2.03, 2.09, 2.25]}, "guest_off_its_site_Å": 0.32, "largest_move_of_a_host_atom_Å": 0.3, "percent_of_the_trapped_carrier_on_the_guest": 0}, "0": {"nearest_atoms_Å": {"O": [2.03, 2.03, 2.04, 2.04, 2.05, 2.05]}, "guest_off_its_site_Å": 0.01, "largest_move_of_a_host_atom_Å": 0.18, "the_cell's_moment_μB": 0, "highest_filled_orbital": {"eV": -0.19, "percent_on_the_guest": 0}, "lowest_empty_orbital": {"eV": 3.6, "percent_on_the_guest": 1}}}}, "HSE06": {"moments_and_shares": "Hirshfeld's and Voronoi's, in our DFT code", "nearest_atoms_of_the_replaced_atom_Å": {"O": [1.88, 1.88, 1.88, 1.88, 1.91, 1.91]}, "by_charge": {"0": {"nearest_atoms_Å": {"O": [2.03, 2.03, 2.03, 2.03, 2.04, 2.03]}, "guest_off_its_site_Å": 0.01, "largest_move_of_a_host_atom_Å": 0.17, "the_cell's_moment_μB": 0, "highest_filled_orbital": {"eV": -0.21, "percent_on_the_guest": 0}, "lowest_empty_orbital": {"eV": 4.94, "percent_on_the_guest": 0}}}}, "DD-RSH-CAM": {"moments_and_shares": "Hirshfeld's and Voronoi's, in our DFT code", "nearest_atoms_of_the_replaced_atom_Å": {"O": [1.87, 1.87, 1.87, 1.87, 1.92, 1.92]}, "by_charge": {"+1": {"nearest_atoms_Å": {"O": [1.92, 1.99, 2.04, 2.04, 2.08, 2.24]}, "guest_off_its_site_Å": 0.29, "largest_move_of_a_host_atom_Å": 0.28, "the_cell's_moment_μB": 1, "moment_on_the_guest_μB": 0.01, "highest_filled_orbital": {"eV": -0.24, "percent_on_the_guest": 0}, "lowest_empty_orbital": {"eV": 3.25, "percent_on_the_guest": 2}}, "0": {"nearest_atoms_Å": {"O": [2.03, 2.03, 2.04, 2.04, 2.04, 2.04]}, "guest_off_its_site_Å": 0.01, "largest_move_of_a_host_atom_Å": 0.17, "the_cell's_moment_μB": 0, "highest_filled_orbital": {"eV": -0.21, "percent_on_the_guest": 0}, "lowest_empty_orbital": {"eV": 6.47, "percent_on_the_guest": 0}}}}}, "structure": {"host": {"relaxed_in": "r²SCAN", "relaxed_by": "our DFT code", "cell": {"a": 4.412, "c": 2.87}, "sites": [["Ge", "2a", 0, 0, 0], ["O", "4f", 0.3061, 0.3061, 0]], "starting_structure": "a measured one from the Crystallography Open Database"}, "defect_in_r²SCAN": {"supercell_vectors_Å": [[0.0, 8.823, -5.74], [8.823, 0.0, -5.74], [-8.823, 0.0, -5.74]], "the_16_nearest_atoms_from_the_guest_by_charge_Å": {"+1": [["O", 0.73, -0.71, -1.65], ["O", 0.7, -0.68, 1.72], ["O", -1.64, -1.18, 0.08], ["O", 1.18, 1.65, 0.08], ["O", -1.07, 1.08, -1.44], ["O", -1.11, 1.11, 1.61], ["Ge", -0.25, 0.26, -2.88], ["O", 1.06, -2.73, 0.06], ["O", 2.75, -1.06, 0.06], ["Ge", -0.2, 0.21, 3.04], ["Ge", 2.05, -2.04, -1.42], ["Ge", 2.03, -2.02, 1.54], ["O", -1.59, -1.12, -2.82], ["O", 1.12, 1.6, -2.82], ["Ge", -2.47, -2.0, -1.39], ["Ge", 2.01, 2.47, -1.39]], "0": [["O", 1.43, 1.45, 0.0], ["O", -1.45, -1.43, 0.0], ["O", 0.89, -0.9, 1.6], ["O", 0.89, -0.9, -1.6], ["O", -0.91, 0.91, 1.59], ["O", -0.92, 0.91, -1.59], ["Ge", -0.01, 0.01, -2.94], ["Ge", -0.01, 0.01, 2.94], ["O", 3.02, -1.32, 0.0], ["O", 1.32, -3.03, 0.0], ["O", -1.35, 3.05, 0.0], ["O", -3.05, 1.34, 0.0], ["Ge", 2.22, -2.22, 1.46], ["Ge", 2.22, -2.22, -1.46], ["O", 1.35, 1.37, -2.88], ["O", 1.35, 1.37, 2.88]]}}}, "notes": {"on all the methods": ["Charges from +2 to −2 were calculated, in a supercell of 96 atoms whose images lie 10.5 Å apart. There, at one mean-value k-point, away from Γ, VASP relaxed 25 defect structures with PBEsol, and then, with r²SCAN, the best at each charge that the defect held. A relaxation stops, often at its first step in the second functional, once it is predicted to gain under 4 meV more in the first or 8 meV in the second (16 after its first step), and that gain is counted. One that runs out of steps may have up to 50 meV left. The size correction (after Kumagai and Oba) uses a static permittivity of 10.5 to 14.3 by axis. Of the structures in PBEsol, 4 began from random distortions, at a charge of 0. Where PBEsol left other forms near the best there, the lowest few were relaxed in r²SCAN too. Last, one in PBEsol began from the best structure of a nearby charge. That stage found no clearly lower state that is counted.", "An electron that might trap itself beside it wasn't sought.", "Only the nearest neighbours are listed, so longer bonds may be left out.", "Every value leaves out spin–orbit coupling, which in r²SCAN hardly changes the host's gap.", "The host was relaxed with its symmetry kept. On a coarser k-mesh that both codes took, VASP's gap with the supercell's PAW files differs from our DFT code's in HSE06 by −0.042 eV (−1.1%), and in DD-RSH-CAM by −0.134 eV (−2.6%). The conduction-band bottom is set by our DFT code's gap, so depths below it from VASP's cells would change by as much against VASP's own.", "DD-RSH-CAM's share of exact exchange comes from the electronic permittivity in r²SCAN, and wasn't made self-consistent. Fitted to the screening in the random-phase approximation on r²SCAN's bands, its inverse range is 1.53 Å⁻¹.", "The search can still miss a lower structure. In 91 settled defects of a random sample, twelve further random starting structures at each charge that they held lowered the least energy at some Fermi level by over 0.1 eV in 11, in r²SCAN's first supercell. The median of those falls was 0.4 eV (17% of the gap), and the largest 1.9 eV. Counting unstable charges too, 27 of 424 states fell by over 0.1 eV. This record's values include no such further random structures.", "To scale any error here, 0.1 eV is 2.7% of this crystal's gap in HSE06. The tests and other runs of ours that the methods' notes cite mostly used earlier builds of the programs."], "on r²SCAN": ["Aligned by the mean electrostatic potential, HSE06's valence-band top lies 0.94 eV below r²SCAN's, and its conduction-band bottom 0.34 eV above r²SCAN's, whose gap is 2.48 eV with the supercell's settings. Unless it is said below, a deep level stays put while those edges move, so its depth changes by that edge's shift.", "With r²SCAN, VASP also relaxed the states that are stable or nearly so in a larger supercell, of 234 atoms whose images lie 13.5 Å apart, and corrected them likewise. That changed their energies by −0.13 eV at +1 with the hole trapped and −0.10 eV at 0. The results include those changes, while the structures are the first cell's. Any other charge takes the change of the nearest one that was repeated without a trapped carrier. Counting from the valence-band top, the first cell alone gave (+1/0) at 0.10 eV.", "At the level (+1/0) the hole is localised on a single O (one with 2 Ge and 1 Zr neighbours). Its energy is taken from the orbital that it empties, in the distorted cell with that orbital filled, since r²SCAN would spread it out, and moves with the valence-band top from r²SCAN to HSE06.", "At a charge of 0, it has 6 O at 2.04 Å, where Ge had 6 O at 1.88 to 1.91 Å. At a charge of +1 the defect has the localised hole. 65% of its orbital is on one O. The O's 2 bonds to Ge, of 1.86 Å, lengthen by 0.07 Å, and its bond to Zr, of 2.05 Å, lengthens by 0.20 Å.", "Where Zr has a partly filled d or f shell, its levels are less sure, since r²SCAN misplaces such a shell.", "These further numbers aren't settled. The distortion that traps the hole costs 1.01 eV, so that its light would peak at 2.61 eV.", "With the Fermi level at the valence-band top, the formation energy is 2.98 eV at a charge of +2. By these runs that charge is never stable, and in a larger cell the defect may not keep it.", "O₂ is taken as no richer than at 1000 K and 1 bar, and all else is at 0 K.", "HSE06 often makes so wide a gap too narrow, by a few tenths of an eV or, in the widest, by over 2 eV, so levels may lie further from one edge or both than is given, and one just inside the true gap may be missed. The edges' error also passes into the formation energies of charged states, and of those with a shallow or localised carrier.", "The chemical potentials rest on energies at 0 K in r²SCAN, by our DFT code, of the elements, the host and any competing phases, each relaxed within its symmetry and searched for lower magnetic states in small cells. Those phases were picked from lists of known and predicted crystals by earlier calculations and learned potentials' estimates, so one may have been missed. Unmeasured cells that seem to be only the host with a little of the guest weren't counted.", "The formation energy depends only on the difference between the two chemical potentials, and other pairs may give the same."], "on HSE06": ["Our DFT code then relaxed the perfect cell and three of the defect's structures in HSE06, on the same lattice. The perfect cell's atoms moved by up to 0.01 Å, which gained 0.04 eV, and the defect's structures were given the same moves beforehand. The valence-band top and the gap of 3.78 eV are HSE06's by our DFT code for the crystal's own cell, whose atoms were relaxed likewise, but on a k-mesh and with its symmetry kept. That widened the gap by 0.02 eV.", "At each structure's end our DFT code searched for a lower electronic state, with the net spin free. The atoms were held in that search, so it can miss a state that is lower only once they have moved. For the states that count it found none more than 0.03 eV lower.", "With r²SCAN, VASP also relaxed the states that are stable or nearly so in a larger supercell, of 234 atoms whose images lie 13.5 Å apart, and corrected them likewise. That changed their energies by −0.13 eV at +1 and −0.10 eV at 0. HSE06 wasn't run in that cell, and its energies at those charges are given the same changes. Any other charge takes the change of the nearest one that was repeated without a trapped carrier. Where its own hole is spread and not trapped, that state takes the change of the one without it.", "The defect is neutral at every Fermi level, with no level found in the gap. No positive state was found to be stable in the gap (though the crossing (+1/0) lies only 0.23 eV inside the valence band). No negative state was found to be stable in the gap.", "Counting from the valence-band top, the study from r²SCAN's energies, in HSE06's gap of 3.76 eV on r²SCAN's structure, has (+1/0) at 0.13 eV. That study's energy at a charge of +1 isn't plain r²SCAN's, whose self-interaction tends to spread a carrier. The trapped hole's energy is taken from its orbital, as calculated in the same structure without that carrier.", "At a charge of 0, it has 6 O at 2.03 Å, where Ge had 6 O at 1.87 to 1.92 Å.", "The defect's own relaxation in HSE06 gained 0.10 eV at +2, 0.04 eV at +1 and 0.01 eV at 0.", "Where Zr has a partly filled d or f shell, its levels are less sure, since its starting structures and spins come from semilocal functionals, and a hybrid too can misplace such a shell.", "HSE06 often makes so wide a gap too narrow, by a few tenths of an eV or, in the widest, by over 2 eV, so levels may lie further from one edge or both than is given, and one just inside the true gap may be missed."], "on DD-RSH-CAM": ["Our DFT code then relaxed the perfect cell and three of the defect's structures in DD-RSH-CAM, on the same lattice. The perfect cell's atoms moved by up to 0.01 Å, which gained 0.12 eV, and the defect's structures were given the same moves beforehand. The valence-band top and the gap of 5.19 eV are DD-RSH-CAM's by our DFT code for the crystal's own cell, whose atoms were relaxed likewise, but on a k-mesh and with its symmetry kept. That widened the gap by 0.04 eV. DD-RSH-CAM's share of exact exchange falls from 100% at short range to 25% at long range, which is the inverse of the crystal's electronic permittivity, and is half way between at 0.3 Å.", "At each structure's end our DFT code searched for a lower electronic state, with the net spin free. The atoms were held in that search, so it can miss a state that is lower only once they have moved. For the states that count it found none more than 0.03 eV lower.", "With r²SCAN, VASP also relaxed the states that are stable or nearly so in a larger supercell, of 234 atoms whose images lie 13.5 Å apart, and corrected them likewise. That changed their energies by −0.13 eV at +1 and −0.10 eV at 0. DD-RSH-CAM wasn't run in that cell, and its energies at those charges are given the same changes. Any other charge takes the change of the nearest one that was repeated without a trapped carrier. Where its own hole is spread and not trapped, that state takes the change of the one without it.", "As the Fermi level rises through the gap, the defect's charge goes from +1 to 0. (+1/0) lies 0.90 eV above the valence-band top and 4.30 eV below the conduction-band bottom. No negative state was found to be stable in the gap.", "Counting from the valence-band top, the study from r²SCAN's energies, in HSE06's gap of 3.8 eV, has (+1/0) at 0.13 eV. That puts (+1/0) 3.63 eV below HSE06's conduction-band bottom. That study's energy at a charge of +1 isn't plain r²SCAN's, whose self-interaction tends to spread a carrier. The trapped hole's energy is taken from its orbital, as calculated in the same structure without that carrier.", "At a charge of 0, it has 6 O at 2.04 Å, where Ge had 6 O at 1.87 to 1.92 Å. At a charge of +1, with one unpaired electron and 84% of the atoms' spin on one O, it has 6 O at 1.92 to 2.24 Å, where Ge had 6 O at 1.87 to 1.92 Å, and lies 0.3 Å off the site.", "At a charge of +2 it can rearrange, but the best such structure that was found misses being stable by 0.05 eV where it comes nearest: it has 6 O at 1.92 to 2.20 Å, where Ge had 6 O at 1.87 to 1.92 Å, and lies 0.5 Å off the site, and one O atom has moved 0.9 Å off its site, and two O have formed a bond of 1.44 Å.", "The defect's own relaxation in DD-RSH-CAM gained 0.21 eV at +2, 0.13 eV at +1 and 0.01 eV at 0.", "At a charge of +1 the defect can capture an electron from the conduction-band bottom, which frees 4.30 eV. The atoms then move, by 3.3 amu^½ Å in mass-weighted distance, and give 1.53 eV to phonons, so the emission peaks at 2.77 eV. Of that relaxation, 0.35 eV is the correction for the cell's size, mostly for the ions' polarisation beyond it. The motion and its forces are only those within the cell. By the forces that set off that motion, the phonons' mean energy is 59 meV, and so the Huang–Rhys factor is 26. That makes the band 0.71 eV wide at half its height in the cold, and 0.79 eV at 300 K. The two states' parabolas cross 1.2 eV up, which is the classical barrier to capture without light. Any error in DD-RSH-CAM's gap passes into these energies. Stiff modes rule the phonons' mean energy, so the Huang–Rhys factor is a lower bound. This isn't the light of a transition within Zr's own d or f shells, which wasn't calculated. This hybrid's light, as it's calculated here, wasn't checked against measurement.", "Where Zr has a partly filled d or f shell, its levels are less sure, since its starting structures and spins come from semilocal functionals, and a hybrid too can misplace such a shell.", "In our tests on oxides of Zn, Cd or main-group metals, DD-RSH-CAM's gap was usually wider than the measured one, in nine of them by 0.7 eV on average. So this gap may be too wide, and levels may lie nearer one edge or both than is given.", "The search can miss holes that are trapped on separate anions, and the hybrid was given a further start for them only where its notes say so, on one choice of atoms. So a state with several holes may lie lower than any here, by some tenths of an eV or more, which would move or add levels on the valence band's side."]}, "run_times": ["HSE06 single point, with a search for lower states, in our DFT code (96 atoms): 311 s on 8 vCPUs (AMD EPYC).", "HSE06 relaxation, with a search for lower states, in our DFT code, 4 runs (96 atoms): 208 to 898 s each on 8 vCPUs (AMD EPYC).", "HSE06 band edges of the host in our DFT code (6 atoms): 5 s on 16 vCPUs (AMD EPYC).", "HSE06 relaxation of the host's own cell in our DFT code (6 atoms): 18 s on 8 vCPUs (AMD EPYC).", "HSE06 band edges of the host in our DFT code (6 atoms): 11 s on 8 vCPUs (AMD EPYC).", "DD-RSH-CAM single point, with a search for lower states, in our DFT code, 2 runs (96 atoms): 430 to 749 s each on 8 vCPUs (AMD EPYC, Intel Xeon).", "DD-RSH-CAM relaxation, with a search for lower states, in our DFT code, 4 runs (96 atoms): 293 to 3,925 s each on 8 vCPUs (AMD EPYC, Intel Xeon).", "DD-RSH-CAM band edges of the host in our DFT code (6 atoms): 8 s on 16 vCPUs (AMD EPYC).", "DD-RSH-CAM relaxation of the host's own cell in our DFT code (6 atoms): 23 s on 8 vCPUs (AMD EPYC).", "DD-RSH-CAM band edges of the host in our DFT code (6 atoms): 26 s on 8 vCPUs (AMD EPYC).", "HSE06 single point of a reference in our DFT code, 2 runs (2 atoms): 20 to 41 s each on 8 vCPUs (AMD EPYC).", "r²SCAN single point, with a search for lower states, in our DFT code, 3 runs (96 atoms): 43 to 49 s each on 8 vCPUs (AMD EPYC).", "r²SCAN single point of a reference in our DFT code, 2 runs (2 atoms): 4 to 8 s each on 8 vCPUs (AMD EPYC)."]}